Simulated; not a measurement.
{"reaction": "W(C6H6)(CO)3 → W(CO)3 + C6H6", "what": "Loss of C6H6 from (benzene)tricarbonyltungsten as a neutral molecule, in the gas", "ligands": {"C6H6": "benzene", "CO": "carbonyl"}, "about": "Each species is calculated as one uncharged molecule in vacuum, in its lowest form found, whatever its form in a real solid, liquid or vapour. Molecules are chosen to fill series, and some have never been made.", "series": ["Loss of C6H6 from M(C6H6)(CO)3 as a neutral molecule, in the gas"], "method": {"program": "The DFT code, in Gaussian basis sets, with all electrons and scalar relativity (X2C).", "structures": "Shapes, conformers and spins were searched with the learned potential OrbMol-v2. The lowest few of each spin were then relaxed in PBE0-D3(BJ), which also gave the harmonic vibrations. That used x2c-TZVPPall on C and H, and the energies' basis on other atoms.", "energies": "Single points on those structures, each with a search for lower electronic states, in x2c-TZVPPall (quadruple zeta from K on) with added diffuse functions, and with no counterpoise correction. Open shells are unrestricted, and so is a singlet where that lowers it. Each species has the spin that is lowest in ωB97M-V, which is the main method. ωB97M(2) is a double hybrid. Its second-order term can fail badly for a partly filled d shell, above all in the first row.", "CCSD(T)": "On restricted Hartree–Fock orbitals, in x2c-TZVPPall, plus MP2's change on going to x2c-QZVPPall with added diffuse functions. Hf to Hg instead have cc-pwCVTZ-PP and cc-pwCVQZ-PP, with core potentials. The valence is correlated, with any shells just under it, and the rest is frozen. It isn't extrapolated to a complete basis.", "thermal_terms": "An ideal gas at 1 bar, of rigid rotors with PBE0-D3(BJ)'s unscaled harmonic vibrations. The entropy of modes under about 100 cm⁻¹ is damped by Grimme's formula. Only one conformer counts, so entropies and free energies of floppy molecules are rough. All the methods share these terms, and the spin–orbit shift.", "charges_and_bond_orders": "Intrinsic charges and spin populations come from the DFT code's own form of intrinsic atomic orbitals, and bond orders are Wiberg–Mayer indices in similar orbitals.", "spin_orbit_coupling": "Its shift is that of self-consistent two-component PBE0, in a triple-zeta basis with spin–orbit core potentials on heavy atoms. A light degenerate radical has its first-order lowering instead, and a free F, Cl or Br atom has its hydride's shift plus that lowering (an atom's from the DFT code's built-in PBE atom)."}, "check_against_measurements": "This reaction counts as unchecked, as the check had too few cases like it. On 25 measured binding enthalpies of neutral ligands (mostly CO on transition metals, and amines and ethers on group 13), ωB97M-V is off by a mean of 13 kJ/mol (12%), and misses the marks that were set beforehand.", "check_of_the_search": "Of 139 random reactions that were searched again, with 2.5 times the effort and other random starts, 0 of 263 species and 2 of 32 saddles came out over 4 kJ/mol lower. The largest fall in a barrier was 41 kJ/mol (13%). The reaction enthalpies moved by a mean of 0.1 kJ/mol (0.04%). That leaves out 1 whose repeat hadn't ended.", "products_less_reactants": {"enthalpy_at_298_K_kJ_per_mol": {"ωB97M-V": 330.4, "PBE0-D3(BJ)": 317.2, "r²SCAN-D4": 307.9, "ωB97M(2)": 359.4, "CCSD(T)": 330.5}, "agreement": "The 5 values agree on its sign. They span 51 kJ/mol, or 16% of ωB97M-V's.", "its_parts_kJ_per_mol": {"ωB97M-V electronic energy": 334.7, "spin–orbit shift": -0.2, "PBE0-D3(BJ) zero-point energy": -4.0, "heating to 298 K": 0.0}, "PBE0-D3(BJ)_entropy_at_298_K_J_per_mol_K": 167, "ωB97M-V_Gibbs_energy_at_1_bar_kJ_per_mol": {"298 K": 281, "500 K": 245, "700 K": 210}, "D3(BJ)_dispersion's_part_of_PBE0's_value_kJ_per_mol": 19.4}, "the_broken_bond_in_PBE0-D3(BJ)": {"ligand": "C6H6", "binds": "by 6 of its 6 possible donor atoms", "distances_Å": {"W–C": [2.327, 2.327, 2.327, 2.328, 2.328, 2.329]}, "sum_of_those_bonds'_orders": 1.62, "ligand's_intrinsic_charge_e": -0.06, "ligand's_Bader_charge_e": -0.27, "electronic_energy_to_part_the_unrelaxed_fragments_kJ_per_mol": 357, "their_relaxation_afterwards_kJ_per_mol": {"the rest": -24, "the ligand": -11}}, "ceilings_on_the_rate": {"method": "A rough ceiling, as no path was searched: the equilibrium constant, times the rate at which the two products would rejoin if every collision of hard spheres 5 Å across did so, and at most kT/h. A barrier to rejoining, a change of spin or the need to line up makes the real rate lower, perhaps by powers of ten. It's the forward rate alone, in the high-pressure limit, so a small molecule at a reactor's pressure can be far slower, and a surface far faster. The rates aren't checked against measurements, and an error of 10 kJ/mol changes one 8-fold at 300 °C. The methods share their entropies, whose error can be tenfold too, and isn't in the spread.", "200 °C": {"log10_of_the_rate_per_s": {"ωB97M-V": -17.9, "PBE0-D3(BJ)": -16.4, "r²SCAN-D4": -15.4, "ωB97M(2)": -21.1, "CCSD(T)": -17.9}, "spread_across_methods_in_powers_of_ten": 5.7, "in_ωB97M-V": {"set_by": "the products' parting", "ΔH_kJ_per_mol": 328, "log10_of_the_prefactor_of_exp(−ΔH/RT)_per_s": 18.3}}, "300 °C": {"log10_of_the_rate_per_s": {"ωB97M-V": -11.5, "PBE0-D3(BJ)": -10.3, "r²SCAN-D4": -9.4, "ωB97M(2)": -14.1, "CCSD(T)": -11.5}, "spread_across_methods_in_powers_of_ten": 4.7, "in_ωB97M-V": {"set_by": "the products' parting", "ΔH_kJ_per_mol": 326, "log10_of_the_prefactor_of_exp(−ΔH/RT)_per_s": 18.2}}, "400 °C": {"log10_of_the_rate_per_s": {"ωB97M-V": -7.0, "PBE0-D3(BJ)": -6.0, "r²SCAN-D4": -5.3, "ωB97M(2)": -9.3, "CCSD(T)": -7.1}, "spread_across_methods_in_powers_of_ten": 4.0, "in_ωB97M-V": {"set_by": "the products' parting", "ΔH_kJ_per_mol": 324, "log10_of_the_prefactor_of_exp(−ΔH/RT)_per_s": 18.1}}}, "species": [{"species": "W(C6H6)(CO)3", "name": "(benzene)tricarbonyltungsten", "formula": "C9H6O3W", "spin": "singlet", "spins_tried": ["singlet", "triplet", "quintet"], "starts_relaxed": {"by the learned potential": 38, "by DFT, until clearly higher": 8}, "in_PBE0-D3(BJ)": {"bonds_to_the_centre": [{"ligand": "C6H6", "count": 1, "binds": "by 6 of its 6 possible donor atoms", "distances_Å": {"W–C": [2.327, 2.327, 2.327, 2.328, 2.328, 2.329]}, "sum_of_those_bonds'_orders": 1.62, "ligand's_intrinsic_charge_e": -0.06}, {"ligand": "CO", "count": 3, "distances_Å": {"W–C": 1.972}, "bond_order": 1.11, "relaxed_force_constant_N_per_m": 326, "ligand's_intrinsic_charge_e": -0.1}], "angles_degrees": {"C–W–C": [87], "C–W–C6H6": [127]}, "centre's_charge_e": {"intrinsic": 0.37, "Bader": 1.41}, "dipole_moment_D": 6.1, "highest_filled_level_eV": -6.12, "orbital_gap_eV": 4.6, "zero_point_energy_kJ_per_mol": 336.1, "entropy_at_298_K_J_per_mol_K": 453, "strongest_harmonic_infrared_bands_[cm⁻¹,km/mol]": [[287, 42], [524, 46], [612, 52], [2025, 2335], [2090, 1367]], "atoms_Å": "W 0.000 0.000 0.000; C -1.036 1.726 -1.170; C -1.352 0.524 -1.820; C -1.982 -0.531 -1.101; C -2.283 -0.369 0.261; C -1.962 0.851 0.921; C -1.341 1.890 0.211; H -0.539 2.519 -1.710; H -1.099 0.389 -2.862; H -2.206 -1.464 -1.597; H -2.739 -1.177 0.813; H -2.175 0.967 1.974; H -1.076 2.807 0.717; C 1.071 -1.306 -1.019; O 1.668 -2.067 -1.639; C 1.672 1.009 0.273; O 2.628 1.630 0.424; C 0.472 -1.025 1.617; O 0.712 -1.620 2.572"}}, {"species": "W(CO)3", "name": "tricarbonyltungsten", "formula": "C3O3W", "spin": "singlet", "spins_tried": ["singlet", "triplet", "quintet"], "starts_relaxed": {"by the learned potential": 42, "by DFT, until clearly higher": 17}, "in_PBE0-D3(BJ)": {"bonds_to_the_centre": [{"ligand": "CO", "count": 3, "distances_Å": {"W–C": 1.894}, "bond_order": 1.44, "relaxed_force_constant_N_per_m": 423, "ligand's_intrinsic_charge_e": -0.08}], "angles_degrees": {"C–W–C": [87]}, "centre's_charge_e": {"intrinsic": 0.24, "Bader": 1.2}, "dipole_moment_D": 6.83, "highest_filled_level_eV": -6.44, "orbital_gap_eV": 3.53, "zero_point_energy_kJ_per_mol": 67.0, "entropy_at_298_K_J_per_mol_K": 353, "strongest_harmonic_infrared_bands_[cm⁻¹,km/mol]": [[106, 3], [454, 10], [536, 40], [1978, 2752], [2085, 402]], "atoms_Å": "W 0.000 0.000 0.000; C -0.454 1.220 1.375; O -0.752 1.958 2.215; C -1.012 -1.283 0.957; O -1.646 -2.051 1.545; C -1.628 0.501 -0.827; O -2.633 0.806 -1.313"}}, {"species": "C6H6", "name": "benzene", "formula": "C6H6", "smiles": "c1ccccc1", "spin": "singlet"}], "run_times": ["search over shapes, conformers and spins, with the learned potential OrbMol-v2, 3 runs (7 to 19 atoms): 19 to 197 s each on 4 vCPUs (AMD EPYC, Intel Xeon).", "PBE0-D3(BJ) relaxations and vibrations, in the DFT code (19 atoms): 1,428 s on 16 vCPUs (AMD EPYC).", "single points in four functionals, with PBE0's charges and bond orders, in the DFT code (19 atoms): 127 s on 16 vCPUs (AMD EPYC).", "PBE0-D3(BJ) relaxations and vibrations, in the DFT code, 2 runs (7 to 12 atoms): 37 to 6,934 s each on 4 vCPUs (AMD EPYC).", "single points in four functionals, with PBE0's charges and bond orders, in the DFT code, 2 runs (7 to 12 atoms): 59 to 385 s each on 4 vCPUs (AMD EPYC).", "PBE0 single points without and with spin–orbit coupling, in the DFT code (19 atoms): 14 s on 8 vCPUs (AMD EPYC).", "CCSD(T) in a triple-zeta basis, and MP2 in a quadruple-zeta one, in the DFT code (19 atoms): 41 s on one H200.", "PBE0 single points without and with spin–orbit coupling, in the DFT code, 2 runs (7 to 12 atoms): 6 to 23 s each on 4 vCPUs (AMD EPYC).", "CCSD(T) in a triple-zeta basis, and MP2 in a quadruple-zeta one, in the DFT code, 2 runs (7 to 12 atoms): 21 to 100 s each on 16 vCPUs (AMD EPYC).", "PBE0-D3(BJ) single points of the two unrelaxed fragments, in the DFT code (7 atoms): 32 s on 8 vCPUs (AMD EPYC)."]}